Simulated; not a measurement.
{"formula": "Mn3SbTe3", "space_group": "P6_3/m", "property": "Mössbauer parameters", "of": {"nucleus": "121Sb"}, "method": {"name": "r²SCAN+rVV10", "program": "dft", "known_error": "In our tests its isomer shifts missed 16 measured ones by 0.5 mm/s on average, and its quadrupole couplings missed 83 measured ones of various elements, three of them Sb's, by 10% in the median."}, "notes": ["The parameters are for atoms at rest. Velocities are for the γ ray of 37.13 keV. The coupling is eQVzz, for the ground level's tabulated quadrupole moment Q of −543 mb (Stone, IAEA, INDC(NDS)-0833, 2021).", "The hyperfine field rests on the calculated magnetic order, leaves out its orbital and dipolar parts, and isn't given as a value. At Sb in Pd₂MnSb it was 15% too large (Phys. Rev. C 13, OSTI 7362589).", "The isomer shift is against InSb, from the density at the nucleus by a straight line that is fitted to the measured shifts of 16 sites. In our tests that line put InSb itself at +0.47 mm/s, and not at zero. How well it ranks similar crystals hasn't been tested.", "Spin–orbit coupling is left out, which can move the gradients at and beside Sb and Te. In our tests it moved some heavy elements' by next to nothing, and Bi's in Bi₂Se₃ by over half.", "The gradients are those of the magnetic state, whose order, uneven filling of the orbitals or slight distortion can give a site a gradient or an asymmetry that the structure's symmetry forbids.", "The remaining notes are on the crystal's structure and ground state.", "r²SCAN+rVV10 can give a metal moments that are too large, or that the real one lacks, and can choose the wrong order.", "r²SCAN's large moments on Mn made several metals' volumes over 5% too large in our tests."], "caution": "Some of these results are doubtful; see the notes after them.", "values": {"sites": {"Sb": {"isomer_shift_mm_per_s": -1.9, "quadrupole_coupling_mm_per_s": 0.22, "contact_hyperfine_field_T": null}}}, "structure": {"cell": {"a": 10.388, "c": 4.027}, "sites": [["Mn", "6h", 0.4829, 0.1198, 0.25], ["Sb", "2c", "1/3", "2/3", 0.25], ["Te", "6h", 0.3512, 0.2946, 0.25]], "relaxed_in": "r²SCAN+rVV10", "starting_structure": "a calculated one, made by putting other elements into a structure from the Materials Project or the Crystallography Open Database and relaxing it with the learned potential PET-OMat"}, "ground_state": {"method": "r²SCAN+rVV10", "program": "dft", "energy_above_hull_meV_per_atom": 127, "magnetic_order": "antiferromagnetic"}, "notes_on_the_results": {"notes": ["At Sb, a coarser mesh of k-points changes the quadrupole coupling by 0.17 mm/s.", "So its gradient, in 10²¹ V/m², isn't given as a value: Vzz = −0.50 along c and η = 0.", "At Sb the calculation gives a contact hyperfine field of size 108.3 T.", "By Löwdin's projections, Sb's valence shell holds 1.85 s and 3.68 p electrons, of which the p orbital along the axis of Vzz holds 1.26 electrons, and the two across it 1.21 each on average. These counts move charge from anions to cations, so they compare only between sites with like neighbours, and to about 0.03 electron. In our tests an imbalance of under 0.2 electron followed the gradient poorly. In a few test crystals an s electron was worth about −19 mm/s of shift, and a p electron +1.", "The remaining notes are on the crystal's structure and ground state.", "Against the structure on which the magnetic orders were first compared, the lowest one's relaxation strains the crystal by up to 1.7% and shifts atoms by up to 0.12 Å."]}, "run_times": {"this_property": ["r²SCAN+rVV10 single point with electric field gradients, 2 runs (14 atoms, spin-polarised): 72 s (300 k-points) and 2.3 min (576 k-points) on 16 vCPUs (AMD EPYC).", "r²SCAN+rVV10 single point (14 atoms, 300 k-points, spin-polarised): 87 s on 16 vCPUs (AMD EPYC).", "Together these used 79 vCPU-minutes."]}}